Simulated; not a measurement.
{"formula": "Ta2Ru3Ge2", "space_group": "R3m", "property": "orbital make-up of the electronic states", "method": {"name": "r²SCAN, with Löwdin's projections of the states", "program": "our DFT code", "known_error": "In our tests on 61 crystals, our DFT code and VASP agreed within 0.05 eV on a centre and 1 point on a share nine times in ten, but another choice of orbitals often changes a share by 10 to 60% of itself, and typically moves a centre by 0.1 eV, or by 0.3 for an early metal's d and 0.7 for a metal's p."}, "notes": ["Our DFT code projects the states on free atoms' orbitals, made orthogonal by Löwdin's method, and our own script averages over energy, so counts and shares are approximate.", "A shell's centre is the mean energy of the middle 80% of its filled states, over all its element's atoms, and its marks are the means around their 10% and 90% points. Its count includes its share of the bonds, so a formally empty shell has one too.", "Energies are from the valence-band top, and states are counted down to −12 eV, or −17 for Ta 5d, Ge 4s and Ge 4p. A shell may have gaps between its marks, so its centre is a mean and needn't be a level. Weight in a distant band can pull a mark far out, and the centre too.", "The shares of the highest filled and the lowest empty state are means over any states that are degenerate with them. Those within 0.3 eV can differ, since a flatter band nearby can outweigh that state.", "The rest of the states lies in shells that aren't named, such as most elements' outer s, or in no orbital, as between the atoms. Most metals' empty p shells aren't projected on, so their neighbours' counts and shares take in part of that weight.", "These states are calculated without spin–orbit coupling, which would split Ta 5d.", "The remaining notes are on the crystal's structure and ground state.", "In an intermetallic compound, boride, carbide or silicide of a transition metal, the gap in r²SCAN can be too wide as well as too narrow."], "structure": {"cell": {"a": 4.285, "c": 20.887}, "sites": [["Ta", "3a", 0, 0, 0], ["Ta", "3a", 0, 0, 0.4908], ["Ru", "3a", 0, 0, 0.1226], ["Ru", "3a", 0, 0, 0.619], ["Ru", "3a", 0, 0, 0.8719], ["Ge", "3a", 0, 0, 0.2535], ["Ge", "3a", 0, 0, 0.7413]], "relaxed_in": "r²SCAN", "starting_structure": "a calculated one from the Open Quantum Materials Database"}, "values": {"filled_shells": {"Ta 5d": {"electrons_per_atom": 3.7, "centre_eV": -3.06, "lower_mark_eV": -6.1, "upper_mark_eV": -1.0}, "Ru 4d": {"electrons_per_atom": 7.4, "centre_eV": -2.94, "lower_mark_eV": -5.2, "upper_mark_eV": -1.1}, "Ge 4s": {"electrons_per_atom": 1.3, "centre_eV": -9.61, "lower_mark_eV": -10.7, "upper_mark_eV": -4.2}, "Ge 4p": {"electrons_per_atom": 2.9, "centre_eV": -4.03, "lower_mark_eV": -6.2, "upper_mark_eV": -1.1}}, "shares_within_0.3_eV_of_the_valence_band_top_percent": {"Ta 5d": 44, "Ru 4d": 41, "Ge 4p": 9, "the rest": 7}, "shares_within_0.3_eV_of_the_conduction_band_bottom_percent": {"Ta 5d": 83, "Ru 4d": 10, "Ge 4p": 4, "the rest": 3}, "shares_of_the_highest_filled_state_percent": {"Ta 5d": 53, "Ru 4d": 37, "Ge 4p": 4, "the rest": 6}, "shares_of_the_lowest_empty_state_percent": {"Ta 5d": 92, "Ru 4d": 5, "Ge 4p": 1, "the rest": 2}}, "ground_state": {"method": "r²SCAN", "program": "our DFT code", "energy_above_hull_meV_per_atom": 0, "magnetic_order": "none"}, "run_times": {"this_property": ["Our DFT code, r²SCAN single point with density of states (7 atoms, 8×8×8 k-mesh, 15×15×15 k-mesh for the density of states): 28 s on 16 vCPUs (AMD EPYC)."]}}